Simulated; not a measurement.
{"formula": "Ho2Ge2O7", "space_group": "P4_12_12", "property": "effective masses", "method": {"name": "r²SCAN without spin–orbit coupling or phonons, as the bare bands' conductivity masses, averaged over each edge's carriers at 300 K", "program": "Our DFT code and BoltzTraP2 26.3.1"}, "notes": ["A carrier's mass is the harmonic mean over directions.", "The distance to the next band is the least at one k-point, among the states within 0.1 eV of the edge.", "Real 4f levels, which are left out, can lie within the gap, and then take the place of a band edge.", "The remaining notes are on the crystal's structure and ground state.", "A real form can lie above another if it is made at high pressure or temperature. DFT can also misrank two forms, as r²SCAN puts rutile above anatase, and hcp Co above bcc.", "Ho is calculated as trivalent, with its 4f electrons held in the core, so their moment and levels are left out. Its PAW file is pslibrary's, regenerated with an added f projector that was set by agreement with VASP.", "The gap in r²SCAN is usually too narrow, but the 4f levels that are left out, above all Pr's and Tb's, can really lie inside a wide gap, and make the real one narrower still."], "caution": "Some of these results are doubtful; see the notes after them.", "structure": {"cell": {"a": 6.778, "c": 12.351}, "sites": [["Ho", "8b", 0.1259, 0.3538, 0.1146], ["Ge", "8b", 0.1001, 0.1518, 0.631], ["O", "4a", 0.804, 0.804, 0], ["O", "8b", 0.0329, 0.0774, 0.8726], ["O", "8b", 0.0639, 0.6622, 0.1788], ["O", "8b", 0.1431, 0.3176, 0.2945]], "relaxed_in": "r²SCAN", "starting_structure": "a calculated one from the Materials Project"}, "values": {"electron_mass_mₑ": 0.45, "electron_masses_by_direction_mₑ": {"in the ab plane": 0.5, "along c": 0.37}, "electron_density_of_states_mass_mₑ": 0.44, "effective_density_of_conduction_states_at_300_K_per_cm3": 7.4e+18, "conduction_bottom_at": "Γ", "distance_to_the_next_conduction_band_eV": 1.1, "hole_mass_mₑ": 15, "hole_masses_by_direction_mₑ": {"in the ab plane": 22, "along c": 9.1}, "hole_density_of_states_mass_mₑ": 15, "effective_density_of_valence_states_at_300_K_per_cm3": 1.5e+21, "valence_top_at": "Γ", "distance_to_the_next_valence_band_eV": 0.0}, "ground_state": {"method": "r²SCAN", "program": "our DFT code", "energy_above_hull_meV_per_atom": 12, "magnetic_order_without_4f_moments": "none"}, "notes_on_the_results": {"notes": ["The remaining notes are on the crystal's structure and ground state.", "The crystal lies 12 meV per atom above another structure of this formula, one from the Materials Project in space group Fd-3m."], "on_the_method": {"known_error": "We have no test on bands as narrow as its holes', whose masses depend strongly on the functional, and whose real carriers often hop as small polarons."}}, "run_times": {"this_property": ["Our DFT code, r²SCAN single point with band energies, 6 runs (44 atoms, 16 k-points): from 12 s (bands at 18 k-points) to 4.3 min (bands at 320 k-points) on 16 vCPUs (AMD EPYC), summing to 9.8 min.", "Our DFT code, r²SCAN single point with band energies (44 atoms, 16 k-points, bands at 1 k-point): 25 s on 4 vCPUs (AMD EPYC).", "BoltzTraP2, band interpolation and Boltzmann transport (44 atoms, 17 bands, 193 irreducible k-points): 8 s on 4 vCPUs (AMD EPYC).", "Together these used 2.7 vCPU-hours."]}}